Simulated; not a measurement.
{"formula": "SrSi7P10", "space_group": "P1", "property": "electric field gradients and quadrupole couplings", "method": {"name": "r²SCAN", "program": "dft", "known_error": "In our tests on 74 crystals, 83 quadrupole couplings of various elements lay typically 10% from the measured ones, and within 25% four times in five, though small ones can be far off."}, "notes": ["The gradients are for atoms at rest. Vzz is the tensor's principal value of largest size. A coupling is the size of eQVzz/h, for the isotope's tabulated quadrupole moment Q (Stone, IAEA, INDC(NDS)-0833, 2021). A site's number counts its element's sites in the structure's order."], "caution": "Some of these results are doubtful; see the notes after them.", "structure": {"cell": {"a": 6.183, "b": 8.098, "c": 8.192, "alpha": 106.78, "beta": 99.14, "gamma": 105.19}, "sites": [["Sr", "1a", -0.0001, 0.0031, 0.0009], ["Si", "1a", 0.0431, 0.8233, 0.4479], ["Si", "1a", 0.2344, 0.5838, 0.0866], ["Si", "1a", 0.4195, 0.2964, 0.7403], ["Si", "1a", 0.4875, 0.6387, 0.5226], ["Si", "1a", 0.5704, 0.0096, 0.363], ["Si", "1a", 0.6661, 0.3803, 0.1713], ["Si", "1a", 0.9499, 0.4619, 0.6195], ["P", "1a", 0.1026, 0.3516, 0.8182], ["P", "1a", 0.2133, 0.7253, 0.6467], ["P", "1a", 0.2797, 0.0918, 0.4565], ["P", "1a", 0.3507, 0.4271, 0.2509], ["P", "1a", 0.4433, 0.8461, 0.0811], ["P", "1a", 0.5449, 0.1609, 0.9138], ["P", "1a", 0.672, 0.5546, 0.7284], ["P", "1a", 0.758, 0.9048, 0.5586], ["P", "1a", 0.8392, 0.2518, 0.3473], ["P", "1a", 0.916, 0.6388, 0.1642]], "relaxed_in": "r²SCAN", "starting_structure": "a calculated one from the Open Quantum Materials Database"}, "values": {"sites": {"Sr": {"Vzz_1e21_V_per_m2": -2.71, "asymmetry": 0.7, "Vzz_axis": "at 15° to its shortest bond (to P)", "isotope": "87Sr", "quadrupole_coupling_size_MHz": 20.0, "highest_NQR_line_MHz": 3.19}, "Si1": {"Vzz_1e21_V_per_m2": -0.38, "asymmetry": 0.99}, "Si2": {"Vzz_1e21_V_per_m2": -2.58, "asymmetry": 0.23}, "Si3": {"Vzz_1e21_V_per_m2": -2.58, "asymmetry": 0.38}, "Si4": {"Vzz_1e21_V_per_m2": -0.57, "asymmetry": 0.75}, "Si5": {"Vzz_1e21_V_per_m2": -2.48, "asymmetry": 0.47}, "Si6": {"Vzz_1e21_V_per_m2": -2.47, "asymmetry": 0.46}, "Si7": {"Vzz_1e21_V_per_m2": 0.27, "asymmetry": 0.7}, "P1": {"Vzz_1e21_V_per_m2": -6.53, "asymmetry": 0.16}, "P2": {"Vzz_1e21_V_per_m2": -5.58, "asymmetry": 0.17}, "P3": {"Vzz_1e21_V_per_m2": -6.19, "asymmetry": 0.32}, "P4": {"Vzz_1e21_V_per_m2": -5.17, "asymmetry": 0.22}, "P5": {"Vzz_1e21_V_per_m2": -7.24, "asymmetry": 0.44}, "P6": {"Vzz_1e21_V_per_m2": -6.96, "asymmetry": 0.66}, "P7": {"Vzz_1e21_V_per_m2": -5.74, "asymmetry": 0.1}, "P8": {"Vzz_1e21_V_per_m2": -5.72, "asymmetry": 0.14}, "P9": {"Vzz_1e21_V_per_m2": -6.26, "asymmetry": 0.09}, "P10": {"Vzz_1e21_V_per_m2": -6.19, "asymmetry": 0.03}}}, "ground_state": {"method": "r²SCAN", "program": "dft", "energy_above_hull_meV_per_atom": 0, "magnetic_order": "none"}, "notes_on_the_results": {"notes": ["Where the asymmetry is near 1, Vzz's sign and axis say little.", "The remaining notes are on the crystal's structure and ground state.", "At its size, the gap in r²SCAN is typically 20 to 40% too narrow, by our tests, and can be under half the real one."]}, "run_times": {"this_property": ["r²SCAN single point with electric field gradients (18 atoms, 120 k-points): 16 s on 16 vCPUs (AMD EPYC)."]}}